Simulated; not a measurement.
{"material": "amorphous Hf₀.₇Al₀.₃O₁.₅₉N₀.₁₈ on SiGe", "family": "amorphous insulators on silicon, germanium and other cubic channels", "design": {"channel": "SiGe", "host": "Hf", "guest": "Al", "share": 0.3, "nitrogen": 0.1}, "what": "one cell of amorphous Hf₀.₇Al₀.₃O₁.₅₉N₀.₁₈", "formula": "Al12Hf28N8O62", "method": "Quenched from the melt with the learned potential PET-MAD, which also gave the vibrations, and relaxed with its cell in r²SCAN (our DFT code). The gap with vibrations is from one snapshot, so its difference from the gap at rest is noisy. A gap is at Γ. It passes over one filled level for every 20 anions, and up to as many empty ones that are spread over fewer than ten atoms. The optical permittivity is from r²SCAN in VASP.", "check_against_measurements": {"summary": "This method failed its check, against internal photoemission from one group on 12 channels and photoemission from seven groups on silicon. Between channels, a change in the insulator's conduction edge over the channel's valence edge was 0.68 eV off (root mean square), where 0.5 was allowed and predicting no change gives 0.70. A change of insulator was 0.69 eV off for electrons, against 0.64, and 0.87 for holes, against 0.92. Without silica, both were about twice as far off as predicting no change. Against internal photoemission, the conduction edges of insulators other than silica lay 0.5 eV too low on silicon, on average, and 0.5 eV too high on germanium. Barriers for holes were 0.7 eV too high on average, and Al₂O₃'s and HfO₂'s on silicon 0.9 to 2.3 eV too high. Nine of the alloy channels weren't compared, SiGe among them. The channel's gap, which the barrier for electrons subtracts, is unchecked, as are the density, the permittivity and the bonds.", "properties": {}}, "caveats": ["By our own rule, a cell is partly crystallised if its cations' strongest Bragg peak is over half a perfect crystal's. Glassy ones have 0.15 to 0.4 of it, and some lie between.", "The hybrid's gaps of these glasses can miss those of real films by about 2 eV either way. Silica's is 9.9 eV against a measured 8.9 (Afanas'ev and Stesmans, 2000)."], "quench_ps": 13.8, "partly_crystallised": false, "density_g_cm3": 7.642, "optical_permittivity_zz": 4.068, "gap_ev": {"r2scan": 3.977, "hse06": 4.901, "dielectric_dependent_pbe0": 5.614, "dielectric_dependent_pbe0_with_vibrations": 5.346}, "cations": {"Al": {"anions_around": 4.417, "median_bond_angstrom": 1.811}, "Hf": {"anions_around": 6.179, "median_bond_angstrom": 2.109}}, "largest_force_left_ev_angstrom": 0.022, "structure_from_learned_potential": {"lattice_angstrom": [[11.227, 0.0, 0.0], [0.0, 11.227, 0.0], [0.0, 0.0, 11.227]], "sites_fractional": [["O", 0.8187, 0.998, 0.7736], ["Al", 0.8791, 0.1497, 0.1303], ["O", 0.2163, 0.5173, 0.7362], ["N", 0.2392, 0.7731, 0.2963], ["Al", 0.9659, 0.0507, 0.8302], ["O", 0.8873, 0.0118, 0.0612], ["Al", 0.085, 0.8246, 0.3602], ["O", 0.536, 0.5282, 0.2055], ["O", 0.7611, 0.2322, 0.0677], ["Hf", 0.3497, 0.7432, 0.443], ["O", 0.047, 0.3834, 0.5261], ["Hf", 0.4268, 0.9066, 0.668], ["O", 0.8269, 0.4569, 0.4113], ["Hf", 0.2072, 0.4493, 0.566], ["O", 0.4311, 0.5748, 0.4148], ["O", 0.9135, 0.6549, 0.8325], ["O", 0.5102, 0.1146, 0.0905], ["Hf", 0.5356, 0.5353, 0.9087], ["Al", 0.6807, 0.9986, 0.8511], ["O", 0.8677, 0.7407, 0.1119], ["O", 0.3591, 0.3244, 0.1951], ["Al", 0.1462, 0.0123, 0.575], ["Hf", 0.2603, 0.2099, 0.3013], ["O", 0.6951, 0.5644, 0.6066], ["Hf", 0.7448, 0.3771, 0.5661], ["O", 0.9198, 0.7867, 0.6568], ["N", 0.42, 0.8662, 0.1312], ["O", 0.1613, 0.7461, 0.8022], ["Al", 0.3008, 0.4273, 0.085], ["Hf", 0.1682, 0.5719, 0.3101], ["O", 0.0039, 0.2226, 0.0758], ["O", 0.216, 0.1073, 0.1499], ["Hf", 0.4841, 0.851, 0.9595], ["O", 0.5022, 0.7901, 0.3279], ["O", 0.6758, 0.0677, 0.2389], ["Hf", 0.9805, 0.8703, 0.0746], ["O", 0.3448, 0.9128, 0.5013], ["Hf", 0.7644, 0.6821, 0.7197], ["O", 0.6496, 0.1525, 0.8811], ["Hf", 0.3053, 0.6303, 0.8397], ["O", 0.8167, 0.9662, 0.4909], ["Hf", 0.8534, 0.6041, 0.307], ["Hf", 0.7461, 0.1022, 0.41], ["N", 0.2827, 0.5621, 0.1755], ["O", 0.2563, 0.4122, 0.3859], ["O", 0.1657, 0.8521, 0.0362], ["N", 0.4582, 0.5796, 0.7544], ["Hf", 0.5206, 0.9671, 0.2468], ["Hf", 0.2025, 0.9217, 0.8657], ["O", 0.1567, 0.2999, 0.7096], ["O", 0.0119, 0.6842, 0.3394], ["O", 0.0131, 0.4647, 0.261], ["O", 0.2216, 0.1171, 0.4773], ["Hf", 0.7563, 0.3016, 0.8697], ["O", 0.5689, 0.408, 0.489], ["O", 0.8584, 0.3818, 0.7069], ["O", 0.0899, 0.8953, 0.4937], ["O", 0.868, 0.4209, 0.9596], ["O", 0.4413, 0.243, 0.7746], ["O", 0.8619, 0.1877, 0.2883], ["N", 0.4853, 0.7475, 0.5731], ["O", 0.1082, 0.0779, 0.9095], ["O", 0.638, 0.3429, 0.715], ["Hf", 0.9888, 0.2588, 0.6698], ["O", 0.0251, 0.0729, 0.6702], ["O", 0.0213, 0.5748, 0.0368], ["Hf", 0.9601, 0.3203, 0.3774], ["Hf", 0.2477, 0.9241, 0.177], ["Hf", 0.4551, 0.1307, 0.9183], ["N", 0.4654, 0.6736, 0.9991], ["O", 0.2959, 0.2193, 0.9377], ["O", 0.3469, 0.9904, 0.9488], ["O", 0.6266, 0.3997, 0.9904], ["O", 0.1654, 0.3565, 0.0439], ["O", 0.6981, 0.6213, 0.8782], ["Al", 0.6502, 0.4355, 0.145], ["Hf", 0.3013, 0.3497, 0.8069], ["Hf", 0.6351, 0.8159, 0.4785], ["Hf", 0.0029, 0.4075, 0.0833], ["O", 0.5913, 0.9808, 0.4207], ["O", 0.3676, 0.0378, 0.3042], ["O", 0.5229, 0.9855, 0.8069], ["O", 0.3736, 0.3935, 0.6158], ["N", 0.3557, 0.4676, 0.9373], ["O", 0.606, 0.3168, 0.2386], ["O", 0.7838, 0.519, 0.1587], ["O", 0.4183, 0.2325, 0.4199], ["O", 0.2477, 0.9707, 0.6965], ["Hf", 0.5027, 0.2573, 0.6026], ["Al", 0.1561, 0.1857, 0.0215], ["Al", 0.0109, 0.7614, 0.78], ["Hf", 0.425, 0.6758, 0.1797], ["O", 0.002, 0.8915, 0.8728], ["O", 0.6545, 0.894, 0.9648], ["O", 0.4568, 0.0812, 0.5994], ["O", 0.0562, 0.9133, 0.2317], ["N", 0.689, 0.8321, 0.6567], ["O", 0.8773, 0.2334, 0.5181], ["Al", 0.6338, 0.1906, 0.148], ["Al", 0.8313, 0.9165, 0.6373], ["O", 0.3711, 0.8079, 0.8148], ["O", 0.9082, 0.2018, 0.8297], ["Al", 0.3733, 0.0678, 0.4663], ["Hf", 0.8512, 0.6041, 0.9927], ["Hf", 0.5111, 0.561, 0.5868], ["Hf", 0.4549, 0.4078, 0.3357], ["O", 0.7438, 0.7104, 0.3851], ["O", 0.2119, 0.6166, 0.4898], ["O", 0.6609, 0.2099, 0.5209], ["O", 0.0947, 0.244, 0.3071]]}, "structure_after_r2scan": {"lattice_angstrom": [[11.387, -0.036, 0.186], [-0.036, 11.097, -0.152], [0.186, -0.152, 11.055]], "sites_fractional": [["O", 0.8382, 0.9889, 0.7922], ["Al", 0.8836, 0.1509, 0.1337], ["O", 0.2054, 0.4989, 0.7483], ["N", 0.253, 0.7713, 0.2851], ["Al", 0.9476, 0.0395, 0.8944], ["O", 0.905, 0.0083, 0.0563], ["Al", 0.1014, 0.8257, 0.3499], ["O", 0.5218, 0.5286, 0.2019], ["O", 0.7656, 0.2179, 0.061], ["Hf", 0.3618, 0.7512, 0.4325], ["O", 0.0535, 0.3789, 0.541], ["Hf", 0.4121, 0.9186, 0.6644], ["O", 0.8332, 0.4706, 0.426], ["Hf", 0.2076, 0.4578, 0.5677], ["O", 0.4338, 0.5772, 0.4232], ["O", 0.8953, 0.666, 0.8424], ["O", 0.5221, 0.1079, 0.0864], ["Hf", 0.5374, 0.5012, 0.8712], ["Al", 0.6795, 0.9834, 0.8018], ["O", 0.8599, 0.7395, 0.1341], ["O", 0.3619, 0.3219, 0.1903], ["Al", 0.1465, 0.0126, 0.5663], ["Hf", 0.2583, 0.213, 0.3049], ["O", 0.7039, 0.5952, 0.6322], ["Hf", 0.7436, 0.3911, 0.5792], ["O", 0.9168, 0.7929, 0.6624], ["N", 0.4395, 0.8615, 0.1195], ["O", 0.1562, 0.7334, 0.7924], ["Al", 0.3078, 0.4171, 0.0758], ["Hf", 0.1704, 0.5747, 0.3064], ["O", 0.0072, 0.2298, 0.0837], ["O", 0.2157, 0.1094, 0.152], ["Hf", 0.4838, 0.8367, 0.9409], ["O", 0.506, 0.7932, 0.3216], ["O", 0.6843, 0.0684, 0.2368], ["Hf", 0.9914, 0.8488, 0.0826], ["O", 0.3404, 0.9203, 0.4963], ["Hf", 0.7501, 0.7274, 0.7541], ["O", 0.6551, 0.1405, 0.8562], ["Hf", 0.3054, 0.6221, 0.8393], ["O", 0.8203, 0.9781, 0.4802], ["Hf", 0.8554, 0.6157, 0.3075], ["Hf", 0.7464, 0.1173, 0.4135], ["N", 0.2746, 0.5566, 0.1611], ["O", 0.2619, 0.4121, 0.3835], ["O", 0.173, 0.8296, 0.0347], ["N", 0.4438, 0.5735, 0.7294], ["Hf", 0.5289, 0.9641, 0.2435], ["Hf", 0.1959, 0.911, 0.8652], ["O", 0.1311, 0.2682, 0.7468], ["O", 0.0193, 0.6895, 0.3292], ["O", 0.014, 0.4667, 0.2578], ["O", 0.2263, 0.1194, 0.4727], ["Hf", 0.7565, 0.2907, 0.8808], ["O", 0.568, 0.4192, 0.5006], ["O", 0.8438, 0.3638, 0.7224], ["O", 0.097, 0.8879, 0.4896], ["O", 0.87, 0.4207, 0.9723], ["O", 0.4446, 0.2437, 0.7862], ["O", 0.8622, 0.1992, 0.289], ["N", 0.4981, 0.7746, 0.5718], ["O", 0.104, 0.0669, 0.9213], ["O", 0.6214, 0.3786, 0.7332], ["Hf", 0.9793, 0.2414, 0.6817], ["O", 0.0031, 0.0606, 0.6338], ["O", 0.0125, 0.5927, 0.0383], ["Hf", 0.9616, 0.3296, 0.3853], ["Hf", 0.2655, 0.9301, 0.1536], ["Hf", 0.4541, 0.1247, 0.9217], ["N", 0.4522, 0.6613, 0.9756], ["O", 0.2952, 0.2018, 0.9416], ["O", 0.3382, 0.9788, 0.9632], ["O", 0.6223, 0.3874, 0.9934], ["O", 0.1704, 0.3577, 0.0207], ["O", 0.6884, 0.6059, 0.894], ["Al", 0.6397, 0.4409, 0.1452], ["Hf", 0.2841, 0.3298, 0.8079], ["Hf", 0.6543, 0.8465, 0.4875], ["Hf", 0.0148, 0.4192, 0.0751], ["O", 0.5894, 0.9985, 0.4223], ["O", 0.3755, 0.0377, 0.2951], ["O", 0.5101, 0.9834, 0.8076], ["O", 0.3377, 0.3511, 0.6199], ["N", 0.3654, 0.4527, 0.9252], ["O", 0.6068, 0.3188, 0.2403], ["O", 0.7685, 0.5249, 0.1701], ["O", 0.4251, 0.2352, 0.4162], ["O", 0.234, 0.9766, 0.6974], ["Hf", 0.4973, 0.2678, 0.6124], ["Al", 0.1538, 0.1832, 0.0239], ["Al", 0.007, 0.7528, 0.7792], ["Hf", 0.4165, 0.6713, 0.1606], ["O", 0.0066, 0.876, 0.8888], ["O", 0.6602, 0.8449, 0.8934], ["O", 0.4493, 0.0907, 0.6008], ["O", 0.0697, 0.9166, 0.2267], ["N", 0.7014, 0.8827, 0.6582], ["O", 0.869, 0.2432, 0.5185], ["Al", 0.6388, 0.1893, 0.1481], ["Al", 0.8724, 0.9445, 0.6323], ["O", 0.3592, 0.8066, 0.8071], ["O", 0.9098, 0.1927, 0.8488], ["Al", 0.3796, 0.0752, 0.4598], ["Hf", 0.8358, 0.5997, 0.0011], ["Hf", 0.5332, 0.5915, 0.5787], ["Hf", 0.4538, 0.4073, 0.34], ["O", 0.7475, 0.7195, 0.3953], ["O", 0.2154, 0.6221, 0.4861], ["O", 0.6598, 0.2222, 0.5382], ["O", 0.0959, 0.2493, 0.3141]]}, "run_times": ["r²SCAN and HSE06 on the channel's crystal in our DFT code (8 atoms): 40 s on 16 vCPUs (AMD EPYC).", "melt, quench and vibrations of the glass with PET-MAD, 6 runs (110 atoms): 923 to 3,833 s each on 4 vCPUs (AMD EPYC, Intel Xeon).", "r²SCAN relaxation of the glass in our DFT code, 6 runs (110 atoms): 188 to 719 s each on 16 vCPUs (AMD EPYC, Intel Xeon).", "levels of the glass in our DFT code, once with HSE06 and twice with dielectric-dependent PBE0, 6 runs (110 atoms): 466 to 1,047 s each on 16 vCPUs (AMD EPYC, Intel Xeon).", "melt and quench of the insulator on the channel with PET-MAD, 10 runs (225 atoms): 589 to 947 s each on 16 vCPUs (AMD EPYC, Intel Xeon).", "r²SCAN relaxation of the stack in our DFT code, 10 runs (225 atoms): 193 to 536 s each on 16 vCPUs (AMD EPYC, Intel Xeon)."]}